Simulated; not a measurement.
{"material": "amorphous SiO₂/largely crystalline HfO₂ with an oxide layer of B", "family": "dipole layers between amorphous silica and largely crystalline hafnia", "design": {"dopant": "B", "codopant": null, "share": 50}, "added_cations_1e14_per_cm2": {"B": 7.26}, "method": "Learned potentials made this structure. NEP89 quenched the two films, and PET-MAD relaxed them, and then, with every mass set to 25 u, melted the middle of the stack at 5000 K, held it at 3200 K for 4.5 ps, cooled it to 1400 K in 9 ps and then to 100 K, and relaxed it. r²SCAN at 500 eV (PAW, Γ point, dipole correction) then relaxed it for up to 12 steps, towards 0.12 eV/Å. Atoms tagged 0 stayed where the potentials put them, and those tagged 2 moved as one body. A threshold shift is the vacuum step of a blank, which is the same stack with a layer of HfO₂, less this stack's.", "check_against_measurements": "This method missed its check: for six elements, differences between mean shifts were 0.32 V off, where 0.25 was allowed and predicting no change gives 0.44. That supports a large change's direction, and not its size. The other quantities are unchecked. No measured shift was compared for B.", "limits": "There is no silicon channel, gate metal or fixed charge, and the layer was put at the interface by hand. The potentials have no explicit long-range electrostatics. PET-MAD's energies favour large dipoles more than r²SCAN's do, so it probably exaggerates differences between layers. The slab's free faces can set its gap.", "note": "This is one small glass. Its step scatters by about 0.8 V from glass to glass, so only the mean of many is a prediction. A state's shares are as the DFT code divides it among the atoms, and another division would give other shares.", "caution": "Some of these results are doubtful; see the notes after them.", "zero_of_the_shifts": "The blank only adds HfO₂ to HfO₂, which should shift nothing, yet its vacuum step lies 0.26 ± 0.05 V from that of the stack with no layer, for an unknown cause. So the zero of these shifts is unsure by about that much, and those from the blank were mostly more negative than the measured ones. This layer's mean shift is negative from the blank and positive from the stack with no layer, so the calculation doesn't show which way it moves a threshold.", "threshold_shift_of_all_cells_V": {"mean": -0.07, "standard_error": 0.08, "cells": 127, "mean_from_the_stack_with_no_layer": 0.189}, "r2SCAN": {"vacuum_step_hafnia_less_silica_eV": -1.626, "slab_gap_eV": 4.486, "highest_filled_state_shares": {"O": 0.94, "Si": 0.0, "Hf": 0.04, "B": 0.02}, "lowest_empty_state_shares": {"O": 0.39, "Si": 0.0, "Hf": 0.6, "B": 0.0}, "threshold_shift_V": 0.396, "largest_force_left_eV_per_angstrom": 0.059, "dopants": {"B": {"effective_coordination_number": 2.86, "oxygen_bond_angstrom": 1.357, "share_of_its_oxygens_on_Si": 0.2, "share_of_its_oxygens_on_Hf": 0.65}}, "Si_O_Si_bridges": 46, "oxygens_on_one_Si": 4, "O_O_bonds": 0}, "structure_from_the_learned_potentials": {"cell_angstrom": [10.5, 10.5, 29.0], "elements": "O Si O O Si Si O O O O O Si O Si O Si O O Si O O O O Si Si O Si O Si O Si O O O Si Si O O Si O O O Si O Si O Si Si Si O O O Si Si O O O Si O O O O O O O Si O O O O O O O O O Hf Hf O O O O O O O O Hf O O O O O O O Hf O O O O O O Hf Hf O O O O Hf O Hf Hf O O O Hf Hf O O O O Hf O O O Hf O Hf O O O Hf Hf Hf O Hf O Hf O Hf Hf Hf Hf O O Hf B O B O O B B O O O B O O O O O O B B B", "tags": "10000011001001100010110110111100101010111001000100110000111000100000101021221112222212211222121221111221111112211112122111212222222222111122111111111111111111111111", "positions_angstrom": [[8.335, 9.5, 9.8], [5.124, 1.172, 6.4], [5.323, 3.706, 8.738], [8.865, 1.651, 6.103], [7.66, 2.62, 6.622], [10.136, 1.412, 7.073], [8.401, 1.21, 13.114], [4.146, 0.476, 10.472], [8.237, 4.099, 6.369], [4.528, 6.225, 8.744], [10.422, 7.934, 12.723], [8.641, 9.618, 8.23], [7.549, 8.554, 5.378], [3.623, 1.961, 13.337], [3.072, 3.145, 12.384], [0.167, 6.698, 8.764], [8.772, 8.165, 7.528], [3.753, 8.69, 9.205], [3.064, 10.111, 9.615], [9.89, 0.076, 7.951], [9.684, 4.071, 10.248], [5.1, 1.505, 12.793], [0.75, 8.021, 7.968], [9.46, 7.146, 11.713], [1.699, 10.214, 12.31], [2.434, 0.303, 8.264], [7.2, 8.837, 10.756], [8.019, 7.856, 11.734], [2.279, 3.732, 11.113], [3.334, 4.392, 10.127], [5.025, 7.752, 8.788], [9.002, 6.321, 5.56], [6.269, 1.857, 10.46], [10.246, 2.674, 8.102], [9.681, 1.514, 12.185], [6.013, 2.256, 8.935], [0.249, 0.368, 12.559], [3.163, 4.462, 7.341], [10.336, 2.684, 9.72], [1.234, 4.851, 11.635], [6.354, 9.952, 11.565], [3.552, 1.296, 6.02], [1.809, 5.321, 7.038], [2.716, 0.677, 13.077], [9.44, 5.14, 6.588], [1.423, 5.681, 8.591], [2.34, 0.419, 6.654], [10.18, 4.419, 11.762], [8.935, 7.883, 5.919], [7.305, 10.165, 7.505], [1.874, 9.95, 10.708], [3.132, 2.569, 17.346], [4.047, 4.688, 8.733], [1.264, 8.144, 6.419], [5.156, 1.198, 8.038], [0.493, 4.634, 6.318], [6.192, 7.932, 9.879], [5.462, 0.792, 11.381], [9.532, 1.526, 10.556], [9.471, 5.82, 8.065], [0.996, 1.225, 6.248], [10.416, 8.448, 5.515], [9.282, 5.634, 12.297], [2.024, 6.709, 6.172], [6.22, 2.295, 5.91], [6.49, 9.203, 6.457], [7.465, 2.416, 8.226], [5.609, 8.139, 7.313], [10.179, 7.106, 10.242], [2.268, 9.375, 6.131], [1.397, 2.631, 10.254], [5.518, 10.246, 5.722], [4.412, 5.012, 23.572], [8.368, 4.971, 19.761], [6.896, 10.261, 21.804], [8.371, 3.261, 23.191], [10.434, 3.422, 15.957], [5.444, 8.435, 19.958], [2.967, 8.499, 19.763], [1.646, 3.258, 21.805], [4.414, 8.51, 23.568], [6.893, 3.262, 21.808], [9.618, 3.27, 21.604], [4.414, 1.511, 23.569], [8.233, 0.266, 17.538], [5.781, 5.012, 22.099], [4.371, 10.263, 21.612], [8.382, 0.03, 15.118], [0.483, 5.25, 19.786], [1.646, 6.758, 21.808], [1.972, 1.506, 23.619], [9.666, 1.513, 23.557], [5.61, 10.246, 18.082], [0.533, 5.008, 22.09], [8.179, 1.485, 19.739], [7.226, 8.512, 23.62], [1.971, 5.006, 23.62], [0.257, 1.468, 19.928], [7.404, 8.868, 16.417], [5.455, 1.489, 19.965], [6.582, 8.328, 18.132], [0.536, 8.507, 22.088], [4.368, 6.763, 21.613], [5.488, 5.088, 19.949], [1.101, 4.6, 14.845], [3.622, 2.397, 14.917], [6.708, 1.553, 18.215], [0.232, 2.992, 17.94], [9.344, 10.329, 19.444], [0.536, 1.507, 22.087], [7.227, 1.51, 23.618], [8.168, 8.652, 19.494], [2.739, 10.114, 17.882], [9.369, 3.173, 19.455], [4.091, 3.117, 19.512], [1.972, 8.509, 23.619], [0.252, 10.208, 17.987], [6.895, 6.761, 21.809], [1.649, 10.259, 21.802], [6.796, 4.924, 18.271], [10.307, 7.293, 17.768], [0.752, 6.804, 15.734], [9.665, 5.013, 23.564], [1.531, 1.354, 18.144], [9.666, 8.51, 23.56], [8.372, 6.759, 23.192], [4.366, 3.266, 21.614], [9.619, 6.762, 21.603], [7.224, 5.011, 23.622], [3.117, 3.257, 23.198], [8.372, 10.26, 23.189], [5.783, 1.51, 22.097], [9.622, 10.262, 21.603], [3.118, 10.257, 23.195], [2.157, 6.529, 18.498], [9.228, 6.83, 19.471], [2.918, 1.473, 19.665], [4.101, 6.739, 19.538], [3.118, 6.757, 23.198], [5.784, 8.512, 22.097], [4.137, 10.216, 19.471], [0.222, 8.511, 19.972], [2.856, 4.77, 19.695], [1.466, 8.56, 18.387], [8.027, 10.052, 16.334], [1.68, 6.571, 13.63], [1.183, 5.94, 14.723], [5.22, 6.789, 17.913], [1.458, 1.941, 15.932], [10.391, 6.389, 16.717], [2.796, 2.344, 16.021], [7.762, 6.666, 18.061], [6.538, 4.536, 16.105], [7.991, 3.251, 17.98], [6.444, 3.273, 16.017], [9.772, 5.2, 16.724], [5.499, 3.27, 18.188], [6.397, 2.006, 16.088], [10.135, 3.039, 12.617], [2.031, 8.816, 13.065], [9.057, 2.326, 15.136], [1.21, 7.756, 13.153], [8.589, 1.213, 14.497], [1.745, 5.473, 19.285]]}, "structure_after_r2SCAN": {"cell_angstrom": [10.5, 10.5, 29.0], "elements": "O Si O O Si Si O O O O O Si O Si O Si O O Si O O O O Si Si O Si O Si O Si O O O Si Si O O Si O O O Si O Si O Si Si Si O O O Si Si O O O Si O O O O O O O Si O O O O O O O O O Hf Hf O O O O O O O O Hf O O O O O O O Hf O O O O O O Hf Hf O O O O Hf O Hf Hf O O O Hf Hf O O O O Hf O O O Hf O Hf O O O Hf Hf Hf O Hf O Hf O Hf Hf Hf Hf O O Hf B O B O O B B O O O B O O O O O O B B B", "tags": "10000011001001100010110110111100101010111001000100110000111000100000101021221112222212211222121221111221111112211112122111212222222222111122111111111111111111111111", "positions_angstrom": [[8.336, 9.478, 9.802], [5.124, 1.172, 6.4], [5.323, 3.706, 8.738], [8.865, 1.651, 6.103], [7.66, 2.62, 6.622], [10.136, 1.412, 7.073], [8.213, 0.964, 12.803], [4.088, 0.468, 10.468], [8.237, 4.099, 6.369], [4.528, 6.225, 8.744], [10.448, 7.743, 12.773], [8.641, 9.618, 8.23], [7.549, 8.554, 5.378], [3.546, 1.866, 13.232], [3.098, 3.096, 12.303], [0.167, 6.698, 8.764], [8.772, 8.165, 7.528], [3.753, 8.69, 9.205], [3.032, 10.087, 9.603], [9.89, 0.076, 7.951], [9.642, 3.979, 10.272], [5.044, 1.405, 12.776], [0.75, 8.021, 7.968], [9.451, 7.053, 11.728], [1.617, 10.1, 12.239], [2.434, 0.303, 8.264], [7.206, 8.786, 10.745], [8.039, 7.82, 11.734], [2.261, 3.706, 11.083], [3.289, 4.422, 10.111], [5.025, 7.752, 8.788], [9.002, 6.321, 5.56], [6.243, 1.815, 10.455], [10.246, 2.674, 8.102], [9.594, 1.361, 12.093], [6.013, 2.256, 8.935], [0.151, 0.222, 12.524], [3.163, 4.462, 7.341], [10.345, 2.639, 9.703], [1.162, 4.73, 11.688], [6.292, 9.874, 11.512], [3.552, 1.296, 6.02], [1.809, 5.321, 7.038], [2.616, 0.62, 12.935], [9.44, 5.14, 6.588], [1.423, 5.681, 8.591], [2.34, 0.419, 6.654], [10.106, 4.302, 11.792], [8.935, 7.883, 5.919], [7.305, 10.165, 7.505], [1.802, 9.87, 10.641], [2.571, 2.328, 17.104], [4.047, 4.688, 8.733], [1.264, 8.144, 6.419], [5.156, 1.198, 8.038], [0.493, 4.634, 6.318], [6.218, 7.877, 9.856], [5.431, 0.73, 11.349], [9.564, 1.439, 10.476], [9.471, 5.82, 8.065], [0.996, 1.225, 6.248], [10.416, 8.448, 5.515], [9.218, 5.534, 12.298], [2.024, 6.709, 6.172], [6.22, 2.295, 5.91], [6.49, 9.203, 6.457], [7.465, 2.416, 8.226], [5.609, 8.139, 7.313], [10.181, 7.048, 10.261], [2.268, 9.375, 6.131], [1.4, 2.596, 10.229], [5.518, 10.246, 5.722], [3.821, 4.55, 23.092], [7.794, 4.521, 19.287], [6.305, 9.799, 21.325], [7.78, 2.799, 22.712], [10.133, 3.099, 15.455], [4.866, 7.973, 19.476], [2.392, 8.054, 19.239], [1.055, 2.796, 21.326], [3.823, 8.048, 23.089], [6.302, 2.8, 21.329], [9.027, 2.808, 21.124], [3.823, 1.049, 23.089], [7.681, -0.237, 17.08], [5.19, 4.55, 21.619], [3.78, 9.801, 21.132], [7.883, -0.408, 14.66], [-0.106, 4.769, 19.319], [1.055, 6.296, 21.328], [1.381, 1.044, 23.139], [9.075, 1.051, 23.078], [5.056, 9.8, 17.606], [-0.058, 4.546, 21.611], [7.636, 1.028, 19.269], [6.635, 8.05, 23.14], [1.38, 4.544, 23.141], [-0.306, 1.031, 19.432], [6.835, 8.408, 15.906], [4.889, 1.03, 19.486], [6.002, 7.873, 17.63], [-0.055, 8.045, 21.609], [3.776, 6.301, 21.134], [4.905, 4.625, 19.456], [1.015, 4.381, 14.623], [3.408, 2.276, 14.807], [6.185, 1.088, 17.764], [-0.277, 2.603, 17.433], [8.783, 9.861, 18.958], [-0.055, 1.045, 21.608], [6.636, 1.048, 23.139], [7.577, 8.204, 19.02], [2.189, 9.71, 17.397], [8.838, 2.742, 18.96], [3.542, 2.678, 19.025], [1.381, 8.047, 23.14], [-0.29, 9.776, 17.513], [6.304, 6.299, 21.33], [1.058, 9.797, 21.323], [6.245, 4.455, 17.798], [9.673, 6.885, 17.327], [0.469, 6.534, 15.518], [9.074, 4.552, 23.085], [0.986, 0.925, 17.721], [9.075, 8.048, 23.08], [7.781, 6.297, 22.713], [3.775, 2.804, 21.134], [9.028, 6.3, 21.124], [6.633, 4.549, 23.142], [2.526, 2.795, 22.718], [7.781, 9.798, 22.71], [5.192, 1.048, 21.618], [9.031, 9.8, 21.124], [2.527, 9.795, 22.716], [1.555, 6.063, 18.057], [8.625, 6.396, 19.014], [2.354, 1.011, 19.236], [3.515, 6.281, 19.054], [2.527, 6.295, 22.718], [5.193, 8.05, 21.617], [3.574, 9.769, 18.986], [-0.342, 8.065, 19.478], [2.281, 4.326, 19.275], [0.904, 8.111, 17.858], [7.482, 9.58, 15.857], [1.799, 6.466, 13.647], [1.116, 5.719, 14.57], [4.617, 6.359, 17.426], [1.154, 1.628, 15.482], [9.927, 6.031, 16.276], [2.43, 2.115, 15.749], [7.179, 6.21, 17.584], [6.034, 4.07, 15.645], [7.464, 2.804, 17.524], [5.977, 2.807, 15.556], [9.33, 4.846, 16.106], [4.983, 2.788, 17.711], [5.984, 1.54, 15.634], [9.98, 2.9, 12.66], [2.025, 8.721, 12.994], [8.747, 1.825, 14.94], [1.264, 7.616, 13.144], [8.249, 0.808, 14.19], [1.166, 5.003, 18.843]]}, "notes_on_the_results": {"known_limit": "The melt's height was fixed by an assumed volume for each oxide, mostly near its crystal's, so the added thickness largely repeats that input, and says little about which volumes suit a glass. Also, the blank's own HfO₂ opens about two Si–O–Si bridges a cell, and leaves about four more oxygens on one Si, so a gain in bridges against the blank needn't mean that a layer makes any. "}, "run_times": ["melt and quench of 2 cells with the learned potential PET-MAD, 64 runs (164 atoms): 2,351 to 4,803 s each on 4 vCPUs (AMD EPYC, Intel Xeon).", "r²SCAN relaxation, 128 runs (164 atoms): 96 to 655 s each on 16 vCPUs (AMD EPYC, Intel Xeon).", "HSE06 single point, 4 runs (164 atoms): 414 to 902 s each on 16 vCPUs (AMD EPYC, Intel Xeon)."]}